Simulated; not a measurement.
{"formula": "Lu2RuB6", "space_group": "Pbam", "property": "orbital make-up of the electronic states", "method": {"name": "r²SCAN, with Löwdin's projections of the states", "program": "our DFT code", "known_error": "In our tests on 61 crystals, our DFT code and VASP agreed within 0.05 eV on a centre and 1 point on a share nine times in ten, but another choice of orbitals often changes a share by 10 to 60% of itself, and typically moves a centre by 0.1 eV, or by 0.3 for an early metal's d and 0.7 for a metal's p."}, "notes": ["Our DFT code projects the states on free atoms' orbitals, made orthogonal by Löwdin's method, and our own script averages over energy, so counts and shares are approximate.", "A shell's centre is the mean energy of the middle 80% of its filled states, over all its element's atoms, and its marks are the means around their 10% and 90% points. Its count includes its share of the bonds, so a formally empty shell has one too.", "Energies are from the Fermi level, and states are counted down to −12 eV, or −17 for Lu 5d and B 2p. A shell may have gaps between its marks, so its centre is a mean and needn't be a level. Weight in a distant band can pull a mark far out, and the centre too.", "Densities of states are of both spins, and are converged to about 5%, except beside narrow peaks and in dips. Those at the Fermi level are averaged over about 0.1 eV, so beside a steep edge they take in its tail.", "The rest of the states lies in shells that aren't named, such as most elements' outer s, or in no orbital, as between the atoms. Most metals' empty p shells aren't projected on, so their neighbours' counts and shares take in part of that weight.", "The d shell of Lu is wide enough to take in part of the neighbours' states, so its weight in the filled states and at the Fermi level can be too high.", "r²SCAN puts Lu's filled 4f levels too high, so their centre is too shallow.", "These states are calculated without spin–orbit coupling, which would split Lu 4f."], "structure": {"cell": {"a": 9.003, "b": 11.359, "c": 3.571}, "sites": [["Lu", "4g", 0.0562, 0.1269, 0], ["Lu", "4g", 0.1796, 0.4142, 0], ["Ru", "4g", 0.1377, 0.6791, 0], ["B", "4h", 0.0186, 0.2871, 0.5], ["B", "4h", 0.0534, 0.5663, 0.5], ["B", "4h", 0.1071, 0.9705, 0.5], ["B", "4h", 0.131, 0.8157, 0.5], ["B", "4h", 0.2083, 0.2346, 0.5], ["B", "4h", 0.2489, 0.5795, 0.5]], "relaxed_in": "r²SCAN", "starting_structure": "a calculated one from the Materials Project"}, "values": {"filled_shells": {"Lu 5d": {"electrons_per_atom": 2.1, "centre_eV": -4.52, "lower_mark_eV": -10.3, "upper_mark_eV": -1.4}, "Lu 4f": {"electrons_per_atom": 14.0, "centre_eV": -4.5, "lower_mark_eV": -5.0, "upper_mark_eV": -4.0}, "Ru 4d": {"electrons_per_atom": 7.0, "centre_eV": -3.63, "lower_mark_eV": -7.1, "upper_mark_eV": -1.6}, "B 2p": {"electrons_per_atom": 2.5, "centre_eV": -4.75, "lower_mark_eV": -9.5, "upper_mark_eV": -1.9}}, "states_at_the_fermi_level_per_eV_per_atom": 0.091, "mean_states_per_eV_per_atom_in_ranges_from_the_fermi_level": {"−1.5 to 0 eV": 0.14, "−0.3 to 0 eV": 0.067, "0 to 0.3 eV": 0.17, "0 to 1.5 eV": 0.25}, "shares_at_the_fermi_level_percent": {"Lu 5d": 46, "B 2p": 28, "Ru 4d": 21, "Lu 4f": 1, "the rest": 4}, "states_at_the_fermi_level_per_eV_per_atom_of_its_element": {"Lu 5d": 0.19, "Lu 4f": 0.003, "Ru 4d": 0.17, "B 2p": 0.038}}, "ground_state": {"method": "r²SCAN", "program": "our DFT code", "energy_above_hull_meV_per_atom": 0, "magnetic_order": "none"}, "notes_on_the_results": {"notes": ["Within 1.5 eV of the Fermi level the density of states, per eV and atom and averaged over about 0.1 eV, is highest (0.34) at +1.15 eV. Within 1.5 eV of the Fermi level it is lowest (0.063) at −0.65 eV."]}, "run_times": {"this_property": ["Our DFT code, r²SCAN single point with density of states (36 atoms, 120 k-points, 864-point k-mesh for the density of states): 2.3 min on 16 vCPUs (AMD EPYC)."]}}